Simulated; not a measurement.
{"formula": "ScCr2Ga4", "space_group": "I4/mmm", "property": "magnetic moments under pressure", "method": {"name": "r²SCAN, from cells of slightly less and more volume with the shape and atoms relaxed, at 0 K", "program": "dft", "known_error": "In our tests of r²SCAN on three strongly magnetic metals, the net moment's fall with pressure was within 12% of the measured one in two of them, but three times too small in YFe₂, and in 29 crystals whose d ln m/d ln V was 1 or more, another meta-GGA found no magnetic order in half, and typically differed by a factor of two in the rest."}, "notes": ["The remaining notes are on the crystal's structure and ground state.", "r²SCAN puts the magnetic metals Cr, Fe and Co too low in energy beside many of their compounds, so one that has been made can seem unstable, most of all where that element is among its competing phases.", "r²SCAN can give a metal moments that are too large, or that the real one lacks, and can choose the wrong order."], "structure": {"cell": {"a": 6.565, "c": 5.139}, "sites": [["Sc", "2a", 0, 0, 0], ["Cr", "4d", 0, 0.5, 0.25], ["Ga", "8h", 0.3021, 0.3021, 0]], "relaxed_in": "r²SCAN", "starting_structure": "a calculated one from the Alexandria database"}, "values": {"log_moment_slope_with_log_volume": 1.07, "hydrostatic_bulk_modulus_GPa": 88.3}, "ground_state": {"method": "r²SCAN", "program": "dft", "energy_above_hull_meV_per_atom": 29, "magnetic_order": "antiferromagnetic"}, "notes_on_the_results": {"notes": ["With 2% less and more volume (steps of 0.02 in ln V), and the shape and atoms relaxed, in the same magnetic order, the pressure changes by +1.86 and −1.68 GPa, which is a bulk modulus of 88.3 GPa. Each 1% of volume changes a by 0.30% and c by 0.41%.", "The integral of the spin density's size, which is 1.08 μB per atom, changes by −2.19% when squeezed and by +2.09% when stretched, so d ln m/d ln V is 1.07."]}, "run_times": {"this_property": ["r²SCAN relaxation in a fixed cell, 5 runs (14 atoms, 384 k-points, spin-polarised): from 33 s to 61 s (both of those: 1 step) on 16 vCPUs (Intel Xeon), summing to 3.7 min."]}}